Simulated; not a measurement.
{"formula": "NaPtBr5", "space_group": "C2/c", "property": "orbital make-up of the electronic states", "method": {"name": "r²SCAN+rVV10, with Löwdin's projections of the states", "program": "our DFT code", "known_error": "In our tests on 61 crystals, our DFT code and VASP agreed within 0.05 eV on a centre and 1 point on a share nine times in ten, but another choice of orbitals often changes a share by 10 to 60% of itself, and typically moves a centre by 0.1 eV, or by 0.3 for an early metal's d and 0.7 for a metal's p."}, "notes": ["Our DFT code projects the states on free atoms' orbitals, made orthogonal by Löwdin's method, and our own script averages over energy, so counts and shares are approximate.", "A shell's centre is the mean energy of the middle 80% of its filled states, over all its element's atoms, and its marks are the means around their 10% and 90% points. Its count includes its share of the bonds, so a formally empty shell has one too.", "Energies are from the valence-band top, and states are counted down to −12 eV, or −17 for Br 4p. A shell may have gaps between its marks, so its centre is a mean and needn't be a level. Weight in a distant band can pull a mark far out, and the centre too.", "The shares of the highest filled and the lowest empty state are means over any states that are degenerate with them. Those within 0.3 eV can differ, since a flatter band nearby can outweigh that state.", "The rest of the states lies in shells that aren't named, such as most elements' outer s, or in no orbital, as between the atoms. Most metals' empty p shells aren't projected on, so their neighbours' counts and shares take in part of that weight.", "These states are calculated without spin–orbit coupling, which would split Br 4p and Pt 5d."], "caution": "The crystal's structure or ground state is in some doubt; see the notes after the results.", "structure": {"cell": {"a": 8.133, "b": 11.526, "c": 8.865, "beta": 111.14}, "sites": [["Na", "4e", 0, 0.3824, 0.25], ["Pt", "4a", 0, 0, 0], ["Br", "4e", 0, 0.0977, 0.25], ["Br", "8f", 0.1247, 0.1893, 0.6219], ["Br", "8f", 0.1969, 0.4242, 0.9439]], "relaxed_in": "r²SCAN+rVV10", "starting_structure": "a calculated one from the Alexandria database"}, "values": {"filled_shells": {"Pt 5d": {"electrons_per_atom": 8.3, "centre_eV": -3.93, "lower_mark_eV": -5.4, "upper_mark_eV": -1.2}, "Br 4p": {"electrons_per_atom": 5.3, "centre_eV": -2.22, "lower_mark_eV": -5.1, "upper_mark_eV": -0.6}}, "shares_within_0.3_eV_of_the_valence_band_top_percent": {"Br 4p": 90, "Pt 5d": 9, "the rest": 1}, "shares_within_0.3_eV_of_the_conduction_band_bottom_percent": {"Br 4p": 57, "Pt 5d": 37, "the rest": 6}, "shares_of_the_highest_filled_state_percent": {"Br 4p": 88, "Pt 5d": 12}, "shares_of_the_lowest_empty_state_percent": {"Br 4p": 54, "Pt 5d": 40, "the rest": 7}}, "ground_state": {"method": "r²SCAN+rVV10", "program": "our DFT code", "energy_above_hull_meV_per_atom": 64, "magnetic_order": "none"}, "notes_on_the_results": {"notes": ["The remaining notes are on the crystal's structure and ground state.", "The crystal's relaxation moved far from the starting structure.", "The crystal's strongest bonds, judged by their lengths, formed layers before its relaxation, and now form a three-dimensional network.", "In r²SCAN+rVV10, a gap as narrow as this crystal's is often half the real one, or less."]}, "run_times": {"this_property": ["Our DFT code, r²SCAN+rVV10 single point with density of states (14 atoms, 100 k-points, 567-point k-mesh for the density of states): 68 s on 16 vCPUs (Intel Xeon)."]}}